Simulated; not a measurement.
{"formula": "ZnSnO3", "space_group": "Pnma", "property": "refractive index and optical absorption", "method": {"name": "r²SCAN by independent particles, moved to HSE06's gap, without excitons, local fields, phonons or spin–orbit coupling", "program": "dft", "known_error": "In our tests on 54 crystals with direct gaps over 1.2 eV, it missed the refractive index measured below the gap by 3% on average, while Abbe numbers were about a quarter too high, and absorption near the edge was often only half the measured."}, "notes": ["The onsets share the error of HSE06's gap. In our tests on 31 oxides and halides of Zn, Cd, Ga, In, Ge, Sn or Sb, HSE06's gap was nearly always narrower than the measured one, by 0.55 eV on average.", "The remaining notes are on the crystal's structure and ground state.", "The gap of an oxide of Zn, Cd, In or tetravalent Sn in r²SCAN is often half the real one."], "caution": "The crystal's structure or ground state is in some doubt; see the notes after the results.", "structure": {"cell": {"a": 5.323, "b": 7.809, "c": 5.292}, "sites": [["Zn", "4c", 0.0293, 0.25, 0.4927], ["Sn", "4a", 0, 0, 0], ["O", "4c", 0.4077, 0.25, 0.3735], ["O", "8d", 0.1727, 0.5701, 0.3317]], "relaxed_in": "r²SCAN", "starting_structure": "a calculated one from the Open Quantum Materials Database"}, "values": {"refractive_index_at_long_wavelengths": 2.01, "electronic_permittivity": 4.04, "refractive_index_at_589_nm": 2.06, "refractive_index_at_589_nm_by_polarisation": {"along a": 2.07, "along b": 2.05, "along c": 2.05}, "birefringence_at_long_wavelengths": 0.021, "birefringence_at_589_nm": 0.019, "abbe_number": 26, "onset_of_direct_absorption_at_1_per_μm_eV": 3.44, "onset_above_band_gap_eV": 0.35, "onset_of_direct_absorption_at_10_per_μm_eV": 4.24, "direct_absorption_at_589_nm_per_μm": 0, "efficiency_of_an_ideal_solar_cell_0.5_μm_thick_by_direct_absorption_percent": 1.6}, "ground_state": {"method": "r²SCAN", "program": "dft", "energy_above_hull_meV_per_atom": 73, "magnetic_order": "none"}, "notes_on_the_results": {"notes": ["Every transition is moved up by 1.08 eV, which makes the least direct gap 3.12 eV, as in HSE06. The band gap in HSE06 is 3.09 eV, and without phonons nothing is absorbed between the two.", "The transition across r²SCAN's least direct gap, at Γ, is forbidden or nearly so: its Kane energy 2|p|²/m is under 0.01 eV. The first transition at that point whose mean Kane energy is 1 eV or more lies 0.56 eV higher.", "Direct absorption that is under 1 per μm, but can still matter in a thick piece, begins at the least direct gap of 3.12 eV.", "Some polarisation reaches 1 per μm at 3.25 eV, and at 3.67 eV all of them do, a spread of 0.41 eV. By axis, it is first reached at 3.43 eV along a, 3.25 eV along b and 3.67 eV along c.", "Up to 10 eV, the mean ε₂, smoothed by 0.1 eV, has a peak of 4.1 at 8.4 eV.", "Sunlight (AM1.5G) offers 1.4 mA/cm² above the band gap of 3.09 eV, of which a film 500 nm thick on a mirror, with no reflection at its front, absorbs 0.6. With only the radiative loss of a perfect absorber with that gap, a film's efficiency would be 1.6%.", "The remaining notes are on the crystal's structure and ground state.", "Another structure of this formula, one from the Materials Project in space group R3c, lies 41 meV per atom below the crystal."]}, "run_times": {"this_property": ["HSE06 single point with band energies (20 atoms, 54 k-points, bands at 8 k-points): 23 s on 16 vCPUs (AMD EPYC).", "r²SCAN single point with independent-particle optics (20 atoms, 72 k-points, 140 bands, k·p interpolation between the k-points): 76 s on 4 vCPUs (AMD EPYC).", "r²SCAN single point with independent-particle optics (20 atoms, 72 k-points, 1 k-point for the optics, 28 empty bands): 21 s on 4 vCPUs (AMD EPYC).", "Together these used 13 vCPU-minutes."]}}